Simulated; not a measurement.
{"formula": "Ru0.733Fe0.267Si", "space_group": "Pm-3m", "property": "random alloy", "of": {"alloy": "Ru1-xFexSi", "x": 0.267}, "method": {"name": "r²SCAN on a special quasirandom cell of 60 atoms, at 0 K and without the entropy of mixing", "program": "The DFT code, and icet 4.0 for the arrangement", "known_error": "We have no test on such alloys, and in our tests on eight alloys of two metals, the mixing energy missed the measured or fitted one by 17 meV per atom on average, and by 48 in Cu–Au."}, "notes": ["Neither end member was found to have moments, and the cell was calculated without spin.", "The distances are means over each shared site's 8 nearest atoms.", "The formation energy is relative to hcp Ru, ferromagnetic bcc Fe and diamond Si.", "r²SCAN puts the magnetic metals Cr, Fe and Co too low in energy beside many of their compounds, so one that has been made can seem unstable, most of all where that element is among its competing phases. In our tests, the formation energies of CoSb, Co₂P, Zr₂Co, HfCo₂, FeGe, FeSi and Cr₃Si lay about 0.1 to 0.2 eV per atom above measured ones, but those of Pt's alloys with Cr or Fe (CrPt₃, FePt, FePt₃ and Fe₃Pt) lay about as far below."], "structure": {"cell": {"a": 2.873}, "sites": [[{"Ru": 0.733, "Fe": 0.267}, "1a", 0, 0, 0], ["Si", "1b", 0.5, 0.5, 0.5]], "relaxed_in": "r²SCAN", "starting_structure": "one between the relaxed RuSi and FeSi, both begun in the structure of RuSi, which is a calculated one from the Materials Project"}, "values": {"mixing_energy_meV_per_atom": 36.9, "interaction_parameter_eV_per_shared_site": 0.377, "formation_energy_eV_per_atom": -0.511, "density_g_per_cm3": 8.2, "volume_Å3_per_atom": 11.85, "volume_above_vegards_law_percent": 1.0, "mean_nearest_neighbour_distances_Å": {"Ru–Si": 2.5, "Fe–Si": 2.45}}, "ground_state": {"method": "r²SCAN", "program": "dft", "energy_above_hull_meV_per_atom": 54}, "notes_on_the_results": {"notes": ["Among measured and predicted phases the hull is of Ru2Si3 (Pbcn), RuSi (P2_13) and Fe3Si (Pm-3n), and lies 17 meV per atom below the end members in this structure, from which the mixing energy is taken.", "The mixing energy takes the end members on the cell's own k-points, and would be 36.8 meV per atom with them on their usual meshes. In our tests on small cells of metals, the k-points left errors of up to 4 meV per atom in the mixing energy.", "The structure is the supercell's average, in RuSi's symmetry, and the atoms lie up to 0.11 Å from its sites. A learned potential took the relaxation's first steps, and DFT finished it.", "The Fe₃Si on the hull lies 15 meV per atom below a measured form, which is in space group Fm-3m (COD 9015475)."]}, "run_times": {"this_property": ["r²SCAN single point, 4 runs (2 atoms): from 3 s (500 k-points, spin-polarised) to 3 s (2,000 k-points, spin-polarised, light settings) on 4 vCPUs (AMD EPYC), summing to 12 s.", "r²SCAN relaxation, 2 runs (2 atoms, 4 steps): 5 s (3,456 k-points) and 5 s (8,788 k-points) on 4 vCPUs (AMD EPYC).", "r²SCAN single point with band energies (2 atoms, 2,048 k-points, bands at 288 k-points): 5 s on 4 vCPUs (AMD EPYC).", "The learned potential PET-OMat, first guess at the structure, which DFT may not use (2 atoms): 7 s on 4 vCPUs (AMD EPYC).", "r²SCAN single point, 19 runs: from 3 s (2 atoms, 500 k-points, spin-polarised) to 42 s (2 atoms, 4,320 k-points) on 4 vCPUs (Intel Xeon), summing to 3.1 min.", "r²SCAN single point (60 atoms, 144 k-points): 3.4 min on 16 vCPUs (Intel Xeon).", "r²SCAN relaxation, 4 runs: from 5 s (2 atoms, 4,394 k-points, 6 steps) to 12 s (4 atoms, 9×9×9 k-mesh, spin-polarised, 7 steps) on 4 vCPUs (Intel Xeon), summing to 35 s.", "r²SCAN relaxation (60 atoms, 60 k-points, 4 steps): 2.4 min on 16 vCPUs (Intel Xeon).", "r²SCAN single point with band energies, 4 runs (2 atoms, 2,000 k-points): from 5 s (bands at 9 k-points) to 9 s (bands at 1,017 k-points) on 4 vCPUs (Intel Xeon), summing to 27 s.", "The learned potential PET-MAD, relaxations of the shaken end members, with the choice of their supercell (60 atoms): 20 s on 4 vCPUs (AMD EPYC).", "icet and the learned potential PET-MAD, search for a special quasirandom structure, and its relaxation to start DFT from (60 atoms): 19 s on 4 vCPUs (AMD EPYC).", "Together these used 1.9 vCPU-hours.", "Its runs, timed or not, include those on its pure end members."]}}